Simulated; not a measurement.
{"formula": "Rb2PbCr2O8", "space_group": "R-3m", "property": "relaxed structure and formation energy", "method": {"name": "r²SCAN", "program": "dft", "known_error": "On oxides and halides in our tests, it missed measured formation enthalpies by 0.07 eV per atom and volumes by 1% on average. Its competing phases and elements may have used any of our builds. Put on one zero, their energies agreed within 0.13 meV per atom in nine of ten, but about one magnetic run in fifty ended in another state."}, "notes": ["The values with spin–orbit coupling rest on a further run, with no atom moved. All the others leave it out. In our tests on four compounds of Pb, formation energies lay 0.12 eV per atom below measured enthalpies on average without the coupling, and 0.03 below with it.", "The hull is built from a list of measured and predicted phases of these elements, in the same method. Most of those were relaxed by a learned potential and then loosely by DFT, which in a few left the potential's cell as it was.", "In our tests the cohesive energies of 22 transition metals missed by 0.4 eV per atom on average, and a compound carries its elements' errors in proportion.", "Without spin–orbit coupling, which lowers free atoms of Tl, Pb, Bi and Po, the cohesive energy is too high.", "A label such as O1 counts that element's sites, in the structure's order.", "The formation energy is relative to bcc Rb, fcc Pb, antiferromagnetic bcc Cr and O₂ molecules.", "Our list of phases has no other structure of this formula, so none was compared.", "In a chromate or an alkali metal's vanadate, the gap in r²SCAN can be too wide, as four were by 15 to 23% in our tests.", "With spin–orbit coupling a gap in r²SCAN is usually too narrow, so it needn't be nearer the real one than the gap without."], "caution": "Some of these results are doubtful; see the notes after them.", "structure": {"cell": {"a": 5.766, "c": 21.778}, "sites": [["Rb", "6c", 0, 0, 0.1979], ["Pb", "3a", 0, 0, 0], ["Cr", "6c", 0, 0, 0.3969], ["O", "6c", 0, 0, 0.3228], ["O", "18h", 0.1566, 0.8434, 0.5786]], "relaxed_in": "r²SCAN", "before_relaxation": {"source": "a calculated one from the Materials Cloud three-dimensional crystals database, as copied in the data set Massive Atomic Diversity", "space_group": "R-3m", "cell": {"a": 5.749, "c": 21.622}, "sites": [["Rb", "6c", 0, 0, 0.198], ["Pb", "3a", 0, 0, 0], ["Cr", "6c", 0, 0, 0.3967], ["O", "6c", 0, 0, 0.322], ["O", "18h", 0.1575, 0.8425, 0.5786]]}}, "values": {"formation_energy_eV_per_atom": -1.979, "energy_above_hull_meV_per_atom": 0, "cohesive_energy_eV_per_atom": 4.6, "band_gap_eV": 2.66, "gap_is_direct": false, "least_direct_gap_eV": 2.9, "density_g_per_cm3": 4.85, "volume_Å3_per_atom": 16.08, "magnetic_order": "none", "formation_energy_with_spin_orbit_eV_per_atom": -1.951, "band_gap_with_spin_orbit_eV": 2.48, "least_direct_gap_with_spin_orbit_eV": 2.73, "dimensions_of_bonding": 3, "is_polar": false, "nearest_neighbours_Å": {"Cr–O": 1.61, "Pb–O": 2.61, "Rb–O": 2.72}, "neighbours": {"Rb": "10 O (1 at 2.72, 3 at 2.97 and 6 at 3.06 Å)", "Pb": "6 O at 2.61 Å", "Cr": "4 O (1 at 1.61 and 3 at 1.65 Å) [CrO₄ tetrahedron]", "O1": "1 Cr at 1.61 Å and 1 Rb at 2.72 Å", "O2": "1 Cr at 1.65 Å, 1 Pb at 2.61 Å (Cr–O–Pb 114°) and 3 Rb (1 at 2.97 and 2 at 3.06 Å)"}, "shortest_distances_of_other_pairs_Å": {"Rb–Rb": 3.6, "Pb–Cr": 3.61, "Rb–Cr": 3.68}, "lowest_mixture_of_other_formulas": [{"formula": "Rb2CrO4", "space_group": "Pnma", "share_of_atoms": 0.538, "formation_energy_eV_per_atom": -2.148, "structure_is_from": "the Materials Project"}, {"formula": "PbCrO4", "space_group": "P2_1/c", "share_of_atoms": 0.462, "formation_energy_eV_per_atom": -1.765, "structure_is_from": "the Materials Project"}], "energy_above_that_mixture_meV_per_atom": -7}, "notes_on_the_results": {"notes": ["A learned potential took the relaxation's first steps, and DFT finished it. Its relaxation looked for no distortion of lower symmetry, except any that an order of spins or orbitals brings. A separate calculation of its harmonic phonons, in the same method, gave an imaginary mode. That may mean that the crystal would distort at 0 K. These values are for the structure as given.", "Through its 6 O, Pb shares corners with 6 Cr. Through its 4 O, Cr shares corners with 3 Pb. That count leaves out Rb.", "The relaxed crystal is itself among the listed phases, one from our own calculations.", "No moments survive from a start with parallel spins.", "The band gap is indirect, from a point near k = (0.31, 0.39, 0.36) to the zone-boundary point k = (0, 0, 1.5). The least direct gap lies at a point near k = (0.05, 0.1, 1.47). Here k is in the reciprocal axes of the conventional cell."]}, "run_times": {"relaxation_and_ground_state": ["r²SCAN single point, 2 runs (13 atoms): 7 s (36 k-points) and 13 s (50 k-points, spin-polarised) on 4 vCPUs (AMD EPYC).", "r²SCAN relaxation (13 atoms, 50 k-points, 6 steps): 14 s on 4 vCPUs (AMD EPYC).", "r²SCAN relaxation (13 atoms, 196 k-points, 2 steps): 5 s on 16 vCPUs (AMD EPYC).", "r²SCAN single point with band energies, 2 runs (13 atoms, 50 k-points): 12 s (bands at 37 k-points) and 13 s (bands at 49 k-points) on 4 vCPUs (AMD EPYC).", "r²SCAN+SOC single point with band energies, 2 runs (13 atoms, 36 k-points): 9 s (bands at 11 k-points) and 14 s (with a search for the band edges over many further k-points) on 16 vCPUs (AMD EPYC).", "Together these used 11 vCPU-minutes."]}}